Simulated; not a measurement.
{"formula": "RbNiVO4", "space_group": "R-3", "property": "effective masses", "method": {"name": "r²SCAN+U without spin–orbit coupling or phonons, as the bare bands' conductivity masses, averaged over each edge's carriers at 300 K", "program": "The DFT code and BoltzTraP2 26.3.1"}, "notes": ["A carrier's mass is the harmonic mean over directions.", "The distance to the next band is the least at one k-point, among the states within 0.1 eV of the edge.", "The moments are held in their order, which a real crystal may have lost at 300 K. Another order, even of nearly the same energy, can halve or double a heavy mass.", "Values are capped at 50 mₑ. A heavier mass is only rough, and the interpolation's noise can make it far too light.", "These masses can depend strongly on the U, and with the same U two codes differed by a quarter in one of our tests. Real carriers in such a crystal may hop as small polarons, which are left out.", "Coordinates of k are in the reciprocal axes of the conventional cell.", "The remaining notes are on the crystal's structure and ground state.", "In our tests on oxides of divalent Mn or Ni, the gap in r²SCAN with a U was mostly too narrow, by up to 1.8 eV.", "r²SCAN+U can choose the wrong magnetic order, or give one to a crystal that really has none."], "caution": "Some of these results are doubtful; see the notes after them.", "structure": {"cell": {"a": 5.057, "c": 29.669}, "sites": [["Rb", "6c", 0, 0, 0.2124], ["Ni", "6c", 0, 0, 0.3345], ["V", "6c", 0, 0, 0.0577], ["O", "6c", 0, 0, 0.1146], ["O", "18f", 0.0051, 0.3435, 0.6273]], "relaxed_in": "r²SCAN+U (U = 2.4 eV on Ni and 1 eV on V)", "starting_structure": "a guess, made by putting other elements into another crystal's structure, and relaxing or resizing it with learned potentials"}, "values": {"electron_mass_mₑ": 6.1, "electron_masses_by_direction_mₑ": {"in the ab plane": 4.0, "along c": "over 50"}, "electron_density_of_states_mass_mₑ": 11, "effective_density_of_conduction_states_at_300_K_per_cm3": 8.7e+20, "conduction_bottom_at": "near k = (0.33, 0.33, 0.19)", "distance_to_the_next_conduction_band_of_its_spin_eV": 0.3, "hole_mass_mₑ": 3.3, "hole_masses_by_direction_mₑ": {"in the ab plane": 2.2, "along c": "over 50"}, "hole_density_of_states_mass_mₑ": 6.9, "effective_density_of_valence_states_at_300_K_per_cm3": 4.5e+20, "valence_top_at": "near k = (0.33, 0.33, 0.19)", "distance_to_the_next_valence_band_of_its_spin_eV": 0.22}, "ground_state": {"method": "r²SCAN+U", "program": "dft", "energy_above_hull_meV_per_atom": 0, "magnetic_order": "antiferromagnetic"}, "notes_on_the_results": {"notes": ["Electrons, whose edge lies at a point near k = (0.33, 0.33, 0.19): 4.05 mₑ in the ab plane and 620 along c, with a harmonic mean of 6.06. Their density-of-states mass, with all bands and valleys, is 10.7 mₑ. At the edge's own wavevector, the next band of its spin lies 0.45 eV higher. Among the states within 0.1 eV of the edge, that vertical distance falls to about 0.30 eV.", "Holes, whose edge lies at a point near k = (0.33, 0.33, 0.19): 2.20 mₑ in the ab plane and 710 along c, with a harmonic mean of 3.30. Their density-of-states mass, with all bands and valleys, is 6.86 mₑ. At the edge's own wavevector, the next band of its spin lies 0.40 eV lower. Among the states within 0.1 eV of the edge, that vertical distance falls to about 0.22 eV."], "on_the_method": {"known_error": "We have no test on magnets or on bands as narrow as its electrons' and holes', whose masses depend strongly on the functional and the U, and whose real carriers often hop as small polarons."}}, "run_times": {"this_property": ["r²SCAN+U single point with band energies, 5 runs (14 atoms, 242 k-points, spin-polarised): from 21 s (bands at 2 k-points) to 82 s (bands at 320 k-points) on 16 vCPUs (Intel Xeon), summing to 4.3 min.", "BoltzTraP2, band interpolation and Boltzmann transport (14 atoms, 8 bands, 222 irreducible k-points): 7 s on 4 vCPUs (Intel Xeon).", "Together these used 69 vCPU-minutes."]}}